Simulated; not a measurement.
{"formula": "HfVGe", "space_group": "P4/nmm", "property": "Bader charges", "method": {"name": "r²SCAN, with Bader's analysis of the density", "program": "our DFT code", "known_error": "In our tests on over 100 crystals, our DFT code's and VASP's mean charges of an element differed by 0.01 e in the median, and by about 0.3 e at most, in perchlorates, where our DFT code's match a calculation with all the electrons."}, "notes": ["A Bader charge is not an oxidation state: in a salt it's usually smaller, and in an alloy it also counts how the atoms share the space.", "Our own script averages the atoms' charges, and gives any maximum of the density on a bond between two like atoms of a non-metal or metalloid to those atoms.", "Electrons between the atoms, as in an electride, count as an atom's unless the density has a maximum there.", "The values leave out spin–orbit coupling."], "caution": "The crystal's structure or ground state is in some doubt; see the notes after the results.", "values": {"mean_charges_e": {"Hf": 1.3, "V": 0.55, "Ge": -1.85}, "mean_basin_volumes_Å3": {"Hf": 15.5, "V": 12.3, "Ge": 21.6}}, "structure": {"origin_choice": 2, "cell": {"a": 3.691, "c": 7.26}, "sites": [["Hf", "2c", 0.25, 0.25, 0.3622], ["V", "2a", 0.75, 0.25, 0], ["Ge", "2c", 0.25, 0.25, 0.7495]], "relaxed_in": "r²SCAN", "starting_structure": "a calculated one from the Open Quantum Materials Database"}, "ground_state": {"method": "r²SCAN", "program": "our DFT code", "energy_above_hull_meV_per_atom": 0, "magnetic_order": "antiferromagnetic", "kind_of_order_is_decided_in_this_method": false}, "notes_on_the_results": {"notes": ["The remaining notes are on the crystal's structure and ground state.", "The magnetic order is undecided, since the lowest states are too close to rank with confidence. Only some starts reach its moments, and DFT often gives such a metal moments that the real one lacks, so this one's may not be real."]}, "run_times": {"this_property": ["Our DFT code, r²SCAN single point with Bader charges (12 atoms, 484 k-points, spin-polarised): 29 s on 16 vCPUs (AMD EPYC)."]}}